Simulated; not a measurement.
{"formula": "CeMn4S8", "space_group": "R-3m", "property": "Bader charges", "method": {"name": "r²SCAN, with Bader's analysis of the density", "program": "our DFT code", "known_error": "In our tests on over 100 crystals, our DFT code's and VASP's mean charges of an element differed by 0.01 e in the median, and by about 0.3 e at most, in perchlorates, where our DFT code's match a calculation with all the electrons."}, "notes": ["Sites are numbered by element in the order of the structure's list, and are given only where an element's atoms differ by 0.05 e or more.", "A Bader charge is not an oxidation state: in a salt it's usually smaller, and in an alloy it also counts how the atoms share the space.", "Our own script averages the atoms' charges, and gives any maximum of the density on a bond between two like atoms of a non-metal or metalloid to those atoms.", "Electrons between the atoms, as in an electride, count as an atom's unless the density has a maximum there.", "The remaining notes are on the crystal's structure and ground state.", "r²SCAN leaves the 4f electron of trivalent Ce at the Fermi level, which can make an insulator a metal. A partly filled 4f shell has several states in r²SCAN, and a calculation can end in one that is up to 0.1 eV per atom above the lowest.", "Without a U, r²SCAN can turn an insulating sulfide or selenide with moments into a metal, as r²SCAN did GaV₄S₈ in our tests, though most such metals had no gap in HSE06 either.", "r²SCAN can give a metal moments that are too large, or that the real one lacks, and can choose the wrong order."], "caution": "The crystal's structure or ground state is in some doubt; see the notes after the results.", "structure": {"cell": {"a": 7.037, "c": 19.337}, "sites": [["Ce", "3a", 0, 0, 0], ["Mn", "3b", 0, 0, 0.5], ["Mn", "9d", 0.5, 0, 0.5], ["S", "6c", 0, 0, 0.2324], ["S", "18h", 0.1654, 0.8346, 0.0963]], "relaxed_in": "r²SCAN", "starting_structure": "a calculated one from the Alexandria database"}, "values": {"mean_charges_e": {"Ce": 1.97, "Mn": 1.34, "S": -0.91}, "charges_of_unlike_sites_e": {"S1": -0.8, "S2": -0.95}, "mean_basin_volumes_Å3": {"Ce": 19.6, "Mn": 9.8, "S": 27.1}}, "ground_state": {"method": "r²SCAN", "program": "our DFT code", "energy_above_hull_meV_per_atom": 73, "magnetic_order": "ferrimagnetic", "kind_of_order_is_decided_in_this_method": false}, "notes_on_the_results": {"notes": ["The remaining notes are on the crystal's structure and ground state.", "The magnetic order is undecided, since the lowest states are too close to rank with confidence.", "In its magnetic order, a distortion strains the crystal by up to 0.9% and shifts atoms by up to 0.07 Å, which is averaged out in the structure that is given."]}, "run_times": {"this_property": ["Our DFT code, r²SCAN single point with Bader charges (13 atoms, 336 k-points, spin-polarised): 2.1 min on 16 vCPUs (Intel Xeon)."]}}